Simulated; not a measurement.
{"stack_from_the_bottom_up": "VSi2(0001) | about 7.5 O atoms per nm² | VSi2(0001)", "subject": "The electrical resistance and the adhesion of a join that holds foreign atoms, such as an etch, a precursor or the air leaves, as at the floor of a via in a chip's wiring.", "series": ["Conductors on both sides of about 7.5 O atoms per nm² (what changes is the conductor)", "O between two crystals of VSi2(0001) (what changes is its amount)", "About 7.5 foreign atoms per nm² between two crystals of VSi2(0001) (what changes is their element)"], "method": {"structure": "Plane-wave PAW r²SCAN in our DFT code, at 0 K, with a smooth cutoff centred on 540 eV and no spin–orbit coupling. The slab has 122 atoms and 71 Å², with vacuum beyond it and a dipole correction. Its crystals share one plane lattice, at which each bulk was relaxed along the normal. Each lead's outer planes keep that bulk's spacing, and the upper ones move as one block. The rest was relaxed with 12 k-points in the plane and 0.2 eV of Gaussian smearing, with spin. The candidate forms were ranked without spin, and only the lowest few were tried with it.", "search": "The learned potentials PET-MAD-XS and PET-MAD proposed forms, in 2,565 relaxations and short anneals. Those varied each crystal's translation and twin, the foreign atoms' places, those of a compound's unlike atoms, and the number of each lead's atoms at its face (by whole formula units), which come from or go to its bulk. The first, independent searches ended 0.04, 0.05, 0.07 and 0.34 J/m² over PET-MAD's lowest, and others went on from their forms, so a lower one may well exist. r²SCAN relaxed 14 forms, and the lowest that kept both leads' crystals whole is given. The faces, their orientation and the repeat were chosen, and the foreign atoms were kept at the join and from forming a gas's molecules, so their loss wasn't tried.", "resistance": "Landauer transmission at zero bias between two semi-infinite perfect crystals, from plane-wave PAW DFT in our DFT code, in r²SCAN, PBEsol and LDA, all on one structure. The junction's potential comes from a slab of 338 atoms, with about 15 Å or more of each crystal, k-points that span 38 Å or more, a Gaussian smearing of 0.1 eV and no search for lower electronic states. Each crystal's potential comes from a bulk run of its own. The plane waves fade out smoothly around 540 eV in r²SCAN, 510 eV in PBEsol and 540 eV in LDA. The conductance per area, G, is averaged over the electrons' energies at 300 K, with the atoms at rest, and is summed over 74 inequivalent k-points in r²SCAN, on a fixed mesh of 12×12. With G₁ and G₂ the perfect crystals' ballistic conductances, the specific resistance is 1/G − (1/G₁ + 1/G₂)/2, a formula that takes the arriving electrons' directions to be randomised. G is both spins' sum, as if they mixed freely in the crystals. 1 fΩ m² is 10⁻¹⁵ Ω m².", "adhesion": "The work of separation is the least that was found for a cut at the join, with the foreign atoms free to take any place on either face, so a fast crack may need more. The leads' atoms only relax after each such move, though that can rebuild a face. None comes from or goes to the bulk on parting, so the faces keep any vacancies of the join. The potentials relaxed 696 partings, and r²SCAN their best 6. Those came from two independent searches, whose works differed by 0.05 J/m² (2.9%). They tried other places for the foreign atoms only in cuts that ran among them or within about a plane of the nearest, though then from any depth, and only relaxed the other cuts. Each half keeps the stack's plane lattice, and was shaken and relaxed by r²SCAN, with no other search for reconstructions. The energies are single points with 28 k-points and 0.15 eV of smearing, extrapolated to none, each with a search for lower electronic states, which tries other magnetic orders in r²SCAN only. PBEsol and RPBE use r²SCAN's structures, scaled evenly to their own mean volume of the two leads."}, "checks_and_errors": {"resistance": "This method missed its lab check. On sharp joins of 27 pairs of elemental metals, the main method differed from the resistances measured in cold, mostly sputtered multilayers by a factor of 1.8 on average, with 16 too high, and several off by over threefold. A magnet counted by a quarter of the sum of its two spins' resistances. Without the 4 pairs that mix most in those samples the mean factor was 1.6. Where two pairs' measurements differ by over 75%, it ordered them rightly 83% of the time. Through a layer of h-BN it was many orders of magnitude under the one measurement, whose transferred sheet may not have been in clean contact. We found no usable measurement for a conducting liner, a residue or a compound's join. As a second code, SIESTA with TBtrans repeated 88 of our smaller junctions in PBEsol, on the same structures and by the same formula. Of those, 53 had a liner or residue, and 81 were drawn at random. It gave no result on 2 more. It hadn't finished 2 more. Our DFT code's whole resistance differed from SIESTA's by a median 1.9%, and by at most 17%.", "adhesion": "Works of adhesion missed our lab check, on 12 similar pairs, nearly all with Cu. Clean cells at 0 K differed from the measurements, most of which were made hot, by 99% of their size on average (10 too high).", "our_tests_of_these_stacks": "In 12 stacks, longer leads with refined k-points moved the resistance by under 4%, but by 9% through graphene. In eight, denser k-points moved the work by under 1%. The structure is far less sure. Nearly tied forms have differed twofold in resistance. In ten such joins a repeat of 1.6 to 2 times the area, with nearly the same amount, changed the resistance by a median 11% and by up to 33%. It changed the work by a median 11% and by up to 43%, except that the weakest join's doubled. Those changes include any misses of the searches. In 12 drawn at random, a search of twice the effort from another seed ended over 0.01 J/m² lower twice and higher twice, by up to 0.09 J/m² (about 4% of a typical work). ", "limits": "A join with foreign atoms is in the lowest form that was found with the conductors' faces free to rearrange, and not as a process would leave it. Leads of one conductor are aligned or twinned, so their clean join has no ordinary grain boundary and little or no resistance, whereas two conductors' has its own. The repeat is too small for wide islands. Semilocal functionals can make an oxide or a halide conduct too well."}, "layers_in_r²SCAN": {"lower VSi2": {"crystal": "C40", "surface_cells": 4, "principal_strains_in_the_plane_percent": [0.0, 0.0], "strain_along_the_normal_percent": 0.0}, "O": {"atoms": {"O": 5}, "atoms_per_nm2": 7.0, "range_of_their_heights_A": 1.35}, "upper VSi2": {"crystal": "C40", "surface_cells": 4, "principal_strains_in_the_plane_percent": [0.0, 0.0], "strain_along_the_normal_percent": 0.0, "least_angle_between_its_closest_rows_and_those_of_the_crystal_below_deg": 0}, "the_conductor's_atoms_at_the_join_beyond_two_perfect_faces": -3}, "resistance": {"by_method": {"r²SCAN": {"specific_resistance_fOhm_m2": 3.64, "conductance_per_fOhm_m2": 0.1624, "perfect_crystal's_ballistic_conductance_per_fOhm_m2": 0.397, "percent_of_channels_reflected": 59.1, "specific_resistance_by_spin_fOhm_m2": {"up": 7.56, "down": 6.77}, "largest_moment_inside_each_crystal_muB": [0.17, 0.14], "change_in_the_resistance_on_every_other_k_point_percent": -1.8}, "PBEsol": {"specific_resistance_fOhm_m2": 3.16, "conductance_per_fOhm_m2": 0.1837, "perfect_crystal's_ballistic_conductance_per_fOhm_m2": 0.438, "percent_of_channels_reflected": 58.0, "specific_resistance_by_spin_fOhm_m2": {"up": 6.55, "down": 6.11}, "change_in_the_resistance_on_every_other_k_point_percent": 0.8}, "LDA": {"specific_resistance_fOhm_m2": 3.01, "conductance_per_fOhm_m2": 0.1892, "perfect_crystal's_ballistic_conductance_per_fOhm_m2": 0.439, "percent_of_channels_reflected": 57.0, "specific_resistance_by_spin_fOhm_m2": {"up": 6.21, "down": 5.8}, "change_in_the_resistance_on_every_other_k_point_percent": 0.9}}, "range_across_methods_as_percent_of_their_mean": 19.2, "what_it_adds_to_a_via_of_10_by_10_nm_in_r²SCAN_ohm": 36.4, "spin": "r²SCAN's resistance is with spin, and with moments of up to 1.4 μB at or near the join and 0.2 μB deep inside a lead. Without spin the same structure has 3.19 fΩ m² (12% less). PBEsol and LDA kept moments too, so the value without spin needn't be the truer one.", "r²SCAN_without_spin": {"specific_resistance_fOhm_m2": 3.19, "conductance_per_fOhm_m2": 0.1772, "perfect_crystal's_ballistic_conductance_per_fOhm_m2": 0.407, "percent_of_channels_reflected": 56.5, "change_in_the_resistance_on_every_other_k_point_percent": -1.8}}, "adhesion": {"the weakest cut": {"work_of_separation_J_m2": {"r²SCAN": 1.84, "PBEsol": 2.3, "RPBE": 1.35}, "O_atoms_on_each_half": {"lower": 0, "upper": 5}, "outer_layers_of_each_relaxed_half_ending_at_its_face": {"lower": "8 Si + 4 V / 8 Si + 4 V / 1 Si", "upper": "8 Si + 4 V / 5 Si + 3 V + 1 O / 4 O"}, "work_functions_of_the_parted_faces_in_r²SCAN_eV": {"lower half": 4.54, "upper half": 4.82}}}, "other_low_forms": [{"r²SCAN_energy_over_the_given_form_J_m2": 0.177, "r²SCAN_specific_resistance_fOhm_m2": 5.91}], "with_copper_for_comparison": {"Cu(111) | about 7.5 O atoms per nm² | Cu(111)": {"specific_resistance_fOhm_m2": {"r²SCAN": 1.27, "PBEsol": 1.19, "LAK": 1.32}, "work_of_separation_J_m2": {"r²SCAN": 1.55, "PBEsol": 1.49, "RPBE": 0.67}}}, "bonds_and_charges_in_r²SCAN": {"O": {"its_atoms": {"O": {"atoms": 5, "mean_bader_charge_e": -1.6, "mean_hirshfeld_moment_muB": 0.01}}, "their_neighbours": {"O-O": {"shortest_A": 2.43}, "O-Si": {"shortest_A": 1.66, "within_2.12_A": {"for_each_atom": 1.8, "mean_A": 1.74}}, "O-V": {"shortest_A": 1.92, "within_2.53_A": {"for_each_atom": 1.6, "mean_A": 2.05}}}, "the_leads'_atoms_within_its_range_of_heights": {"Si": {"atoms": 6, "mean_bader_charge_e": 0.51, "mean_hirshfeld_moment_muB": -0.01}, "V": {"atoms": 3, "mean_bader_charge_e": 1.07, "mean_hirshfeld_moment_muB": -0.9}}, "the_leads'_atoms_that_it_touches_beyond_that_range": {"Si": {"atoms": 2, "mean_bader_charge_e": 0.25, "mean_hirshfeld_moment_muB": 0.03}, "V": {"atoms": 4, "mean_bader_charge_e": 1.01, "mean_hirshfeld_moment_muB": 0.87}}}, "the leads' deeper relaxed planes": {"lower VSi2": {"Si": {"atoms": 14, "mean_bader_charge_e": -0.44, "mean_hirshfeld_moment_muB": 0.02}, "V": {"atoms": 5, "mean_bader_charge_e": 0.88, "mean_hirshfeld_moment_muB": 0.19}}, "upper VSi2": {"V": {"atoms": 8, "mean_bader_charge_e": 0.88, "mean_hirshfeld_moment_muB": 0.16}, "Si": {"atoms": 16, "mean_bader_charge_e": -0.44, "mean_hirshfeld_moment_muB": 0.01}}}, "net_bader_charge_e_per_nm2": {"O": -11.2}}, "notes": ["From the bottom up, the repeat's layers of atoms around the O are 8 Si + 4 V / 8 Si + 4 V / 6 Si + 5 O + 3 V (over 1.4 Å) / 8 Si + 4 V / 8 Si + 4 V, with 2.1, 2.2, 2.4 and 2.1 Å between their mean heights. The plane there that the fewest bonds between the leads' atoms cross has 46% as many as in the lower crystal, counting a bond as fading from 2.56 to 2.86 Å.", "On parting, 3 Si of the leads moved by over 1 Å (up to 1.8), and the work includes whatever that rebuilding gains.", "In PBEsol and LDA: some or all of the moments that the run started with faded.", "The largest moment between the leads is 1.4 μB in r²SCAN, 0.7 μB in PBEsol and 0.3 μB in LDA.", "r²SCAN found moments of up to 1.5 μB in the stack, 1.5 μB in the lower half and 1.5 μB in the upper half, counting the slab's far faces.", "PBEsol found moments of up to 1.0 μB in the stack, 1.0 μB in the lower half and 1.0 μB in the upper half, counting the slab's far faces.", "RPBE found moments of up to 1.3 μB in the stack, 1.3 μB in the lower half and 1.3 μB in the upper half, counting the slab's far faces."], "structure": {"about": "The relaxed slab. Its first 24 atoms and its next 24 are perfect crystal, which the lower and the upper lead continue.", "cell_A": [[9.0595, 0.0, 0.0], [-4.5298, 7.8458, 0.0], [0.0, 0.0, 35.0]], "atoms_A": [["Si", 0.027, 6.523, 8.609], ["Si", 2.292, 2.6, 8.609], ["Si", 4.557, 6.523, 8.609], ["Si", 6.822, 2.6, 8.609], ["Si", -0.027, 1.323, 8.609], ["Si", -2.292, 5.246, 8.609], ["Si", 4.503, 1.323, 8.609], ["Si", 2.238, 5.246, 8.609], ["V", 2.265, 0.0, 8.609], ["V", 0.0, 3.923, 8.609], ["V", 6.795, 0.0, 8.609], ["V", 4.53, 3.923, 8.609], ["Si", -3.397, 7.161, 6.5], ["Si", -1.132, 3.238, 6.5], ["Si", 1.132, 7.161, 6.5], ["Si", 3.397, 3.238, 6.5], ["Si", 3.397, 0.685, 6.5], ["Si", 1.132, 4.608, 6.5], ["Si", 7.927, 0.685, 6.5], ["Si", 5.662, 4.608, 6.5], ["V", -1.132, 5.884, 6.5], ["V", 1.132, 1.961, 6.5], ["V", 3.397, 5.884, 6.5], ["V", 5.662, 1.961, 6.5], ["V", 4.445, 0.013, 23.759], ["V", 2.18, 3.936, 23.759], ["V", 8.974, 0.013, 23.759], ["V", 6.709, 3.936, 23.759], ["Si", 6.736, 1.336, 23.759], ["Si", 4.472, 5.259, 23.759], ["Si", 2.207, 1.336, 23.759], ["Si", -0.058, 5.259, 23.759], ["Si", 2.153, 6.536, 23.759], ["Si", 4.418, 2.613, 23.759], ["Si", -2.377, 6.536, 23.759], ["Si", -0.112, 2.613, 23.759], ["V", 3.312, 5.898, 25.868], ["V", 5.577, 1.975, 25.868], ["V", -1.218, 5.898, 25.868], ["V", 1.047, 1.975, 25.868], ["Si", 7.842, 0.698, 25.868], ["Si", 5.577, 4.621, 25.868], ["Si", 3.312, 0.698, 25.868], ["Si", 1.047, 4.621, 25.868], ["Si", 1.047, 7.174, 25.868], ["Si", 3.312, 3.251, 25.868], ["Si", -3.483, 7.174, 25.868], ["Si", -1.218, 3.251, 25.868], ["Si", 2.574, 4.235, 15.429], ["Si", -2.561, 5.317, 14.853], ["Si", 4.562, 6.454, 15.304], ["Si", 0.054, 1.26, 15.182], ["Si", -0.118, 6.538, 15.173], ["Si", 4.134, 1.59, 15.313], ["V", -0.264, 3.912, 15.335], ["V", -2.268, 7.815, 15.146], ["V", 2.185, 7.825, 15.109], ["Si", -3.446, 7.183, 12.965], ["Si", -1.17, 3.263, 12.803], ["Si", 1.083, 7.084, 12.901], ["Si", 3.61, 3.208, 12.824], ["Si", 3.332, 0.709, 12.956], ["Si", 1.075, 4.674, 12.707], ["Si", 7.968, 0.702, 12.934], ["Si", 5.629, 4.547, 12.757], ["V", -1.171, 5.854, 12.884], ["V", 1.11, 2.019, 12.964], ["V", 3.396, 5.892, 12.711], ["V", 5.712, 1.898, 12.756], ["Si", -2.317, 6.542, 10.767], ["Si", 0.004, 2.601, 10.757], ["Si", 2.211, 6.539, 10.704], ["Si", 4.541, 2.584, 10.667], ["Si", 2.283, 1.326, 10.774], ["Si", -0.056, 5.264, 10.675], ["Si", 6.863, 1.3, 10.712], ["Si", 4.566, 5.243, 10.672], ["V", 4.525, 7.833, 10.758], ["V", -2.258, 3.923, 10.678], ["V", 4.52, 0.008, 10.781], ["V", 2.291, 3.929, 10.739], ["V", 4.466, 0.042, 17.349], ["V", 2.145, 3.959, 17.625], ["V", 4.416, 7.801, 17.345], ["V", 6.74, 3.909, 17.48], ["Si", 6.715, 1.311, 17.429], ["Si", 4.431, 5.159, 17.43], ["Si", 2.19, 1.434, 17.213], ["Si", -0.006, 5.289, 17.373], ["Si", 2.159, 6.514, 17.432], ["Si", 4.483, 2.668, 17.52], ["Si", -2.359, 6.548, 17.335], ["Si", -0.1, 2.568, 17.376], ["V", 3.312, 5.894, 19.567], ["V", 5.592, 1.964, 19.585], ["V", -1.231, 5.902, 19.504], ["V", 1.06, 1.975, 19.509], ["Si", 7.852, 0.677, 19.503], ["Si", 5.585, 4.619, 19.568], ["Si", 3.292, 0.703, 19.447], ["Si", 1.015, 4.654, 19.577], ["Si", 1.036, 7.206, 19.511], ["Si", 3.318, 3.24, 19.598], ["Si", -3.481, 7.171, 19.477], ["Si", -1.197, 3.238, 19.546], ["V", 6.708, 0.015, 21.644], ["V", 4.448, 3.938, 21.668], ["V", 2.178, 0.012, 21.631], ["V", -0.087, 3.934, 21.659], ["Si", 4.394, 1.325, 21.638], ["Si", 2.153, 5.263, 21.658], ["Si", -0.11, 1.328, 21.634], ["Si", -2.363, 5.265, 21.649], ["Si", 4.488, 6.543, 21.64], ["Si", 6.744, 2.612, 21.657], ["Si", -0.065, 6.543, 21.634], ["Si", 2.185, 2.607, 21.657], ["O", 5.679, 1.645, 14.693], ["O", 3.064, 5.736, 14.711], ["O", 3.695, 3.195, 14.705], ["O", -2.199, 3.858, 15.56], ["O", 1.412, 3.863, 14.207]]}, "run_times": ["r²SCAN relaxation of a bulk crystal, in our DFT code (9 atoms): 27 s on 16 vCPUs (Intel Xeon).", "r²SCAN relaxation of the bulk crystals on their common plane lattice, in our DFT code (9 atoms): 31 s on 16 vCPUs (Intel Xeon).", "search for the stack's forms with the learned potentials PET-MAD-XS and PET-MAD, 10 runs (122 to 131 atoms): 1,595 to 4,718 s each on 16 vCPUs (AMD EPYC, Intel Xeon).", "r²SCAN relaxation of the stack, in our DFT code, 14 runs (119 to 131 atoms): 322 to 2,688 s each on 16 vCPUs (AMD EPYC, Intel Xeon).", "r²SCAN single point of a strained bulk crystal, in our DFT code (9 atoms): 129 s on 16 vCPUs (Intel Xeon).", "r²SCAN single point, in our DFT code, 3 runs (122 atoms): 170 to 227 s each on one H100.", "r²SCAN relaxation of the stack, in our DFT code (122 atoms): 60 s on one H100.", "r²SCAN single point, in our DFT code (122 atoms): 2,758 s on 32 vCPUs (Intel Xeon).", "r²SCAN relaxation of the stack, in our DFT code (122 atoms): 2,226 s on 32 vCPUs (Intel Xeon).", "search for the weakest cut with the learned potentials PET-MAD-XS and PET-MAD, 2 runs (122 atoms): 464 to 526 s each on 16 vCPUs (AMD EPYC).", "r²SCAN relaxation of one of the parted halves, in our DFT code, 14 runs (48 to 74 atoms): 37 to 550 s each on 16 vCPUs (AMD EPYC, Intel Xeon).", "r²SCAN single point, in our DFT code, 4 runs (49 to 73 atoms): 680 to 8,520 s each on 16 vCPUs (AMD EPYC, Intel Xeon).", "PBEsol relaxation of a bulk crystal, in our DFT code (9 atoms): 105 s on 16 vCPUs (Intel Xeon).", "PBEsol single point, in our DFT code, 2 runs (49 to 73 atoms): 536 to 1,840 s each on 16 vCPUs (Intel Xeon).", "RPBE relaxation of a bulk crystal, in our DFT code (9 atoms): 23 s on 16 vCPUs (Intel Xeon).", "RPBE single point, in our DFT code, 2 runs (49 to 73 atoms): 216 to 1,715 s each on 16 vCPUs (AMD EPYC, Intel Xeon).", "PBEsol single point, in our DFT code (122 atoms): 22 s on one H100.", "RPBE single point, in our DFT code (122 atoms): 25 s on one H100.", "r²SCAN transmission in our DFT code, 3 runs (338 atoms): 217 to 419 s each on one H100.", "PBEsol transmission in our DFT code (338 atoms): 522 s on one H100.", "LDA transmission in our DFT code (338 atoms): 486 s on one H100."]}